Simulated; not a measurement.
{"formula": "CrF3", "space_group": "Fd-3m", "property": "electric field gradients and quadrupole couplings", "method": {"name": "r²SCAN+U (U = 1 eV on Cr)", "program": "dft", "known_error": "In our tests on 74 crystals, none a known magnet or with a U, 83 quadrupole couplings lay typically 10% from the measured ones, but small ones can be far off, and in four salts with nearly degenerate d orbitals Fe's Mössbauer splittings were mostly 1.6 to 3 times too large."}, "notes": ["The gradients are for atoms at rest. Vzz is the tensor's principal value of largest size. A coupling is the size of eQVzz/h, for the isotope's tabulated quadrupole moment Q (Stone, IAEA, INDC(NDS)-0833, 2021).", "The gradients are those of the magnetic state, whose order, uneven filling of the orbitals or slight distortion can give a site a gradient or an asymmetry that the structure's symmetry forbids. Where it makes a site's atoms differ, the largest is given. An NQR line leaves out the hyperfine field of that order, which would split it.", "The remaining notes are on the crystal's structure and ground state.", "In our tests on five chlorides and bromides, the gap in r²SCAN with a U was up to 1.5 eV too narrow. We have tested no fluoride, whose gap may be several eV too narrow.", "r²SCAN+U can choose the wrong magnetic order, or give one to a crystal that really has none."], "caution": "The crystal's structure or ground state is in some doubt; see the notes after the results.", "structure": {"origin_choice": 2, "cell": {"a": 10.174}, "sites": [["Cr", "16c", 0, 0, 0], ["F", "48f", 0.3131, 0.125, 0.125]], "relaxed_in": "r²SCAN+U (U = 1 eV on Cr)", "starting_structure": "a calculated one from the Open Quantum Materials Database"}, "values": {"sites": {"Cr": {"Vzz_1e21_V_per_m2": 0.133, "asymmetry": 0.11, "Vzz_axis": "at 50° to its shortest bond (to F)", "isotope": "53Cr", "quadrupole_coupling_size_MHz": 0.484, "highest_NQR_line_MHz": 0.242}, "F": {"Vzz_1e21_V_per_m2": 12.6, "asymmetry": 0.31}}}, "ground_state": {"method": "r²SCAN+U", "program": "dft", "energy_above_hull_meV_per_atom": 19, "magnetic_order": "antiferromagnetic"}, "notes_on_the_results": {"notes": ["Among the atoms of Cr, Vzz lies along 4 different directions.", "By Löwdin's projections, Cr's d orbitals hold 4.01 electrons, and dxy + dx²−y² − (dxz + dyz)/2 − dz² is 0.00, with z along the axis of Vzz. These counts move charge from anions to cations, so they compare only between sites with like neighbours, and to about 0.03 electron. A positive imbalance makes Vzz more positive, but uneven p orbitals, which aren't counted, often outweigh it.", "The remaining notes are on the crystal's structure and ground state.", "The crystal lies 19 meV per atom above another structure of this formula, a measured one (COD 2102652) in space group R-3c.", "In rougher runs, whose k-points may differ, another magnetic order lies only 1.4 meV per Cr above the one that is given, and has a gap in r²SCAN+U that is about 0.5 eV narrower.", "In its magnetic order, a distortion shifts atoms by up to 0.02 Å, which is averaged out in the structure that is given."]}, "run_times": {"this_property": ["r²SCAN+U single point with electric field gradients (32 atoms, 108 k-points, spin-polarised): 54 s on 16 vCPUs (AMD EPYC).", "r²SCAN+U single point (32 atoms, 108 k-points, spin-polarised): 85 s on 16 vCPUs (AMD EPYC).", "Together these used 37 vCPU-minutes."]}}